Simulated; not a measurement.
{"formula": "NaAlNpO5", "space_group": "C2/c", "property": "Bader charges", "method": {"name": "r²SCAN+U (U = 1 eV on Np), with Bader's analysis of the density", "program": "our DFT code", "known_error": "In our tests on over 100 crystals, our DFT code's and VASP's mean charges of an element differed by 0.01 e in the median, and by about 0.3 e at most, in perchlorates, where our DFT code's match a calculation with all the electrons."}, "notes": ["Sites are numbered by element in the order of the structure's list, and are given only where an element's atoms differ by 0.05 e or more.", "A Bader charge is not an oxidation state: in a salt it's usually smaller, and in an alloy it also counts how the atoms share the space.", "Our own script averages the atoms' charges, and gives any maximum of the density on a bond between two like atoms of a non-metal or metalloid to those atoms.", "The values leave out spin–orbit coupling.", "The remaining notes are on the crystal's structure and ground state.", "The ground state's moments on neptunium are the spins alone, without the orbital moments that spin–orbit coupling brings. The real moments on neptunium, and their order, may be quite different, or they may vanish.", "With spin–orbit coupling a gap in r²SCAN+U is usually too narrow, so it needn't be nearer the real one than the gap without.", "r²SCAN+U can choose the wrong magnetic order, or give one to a crystal that really has none."], "values": {"mean_charges_e": {"Na": 0.9, "Al": 2.56, "Np": 2.91, "O": -1.28}, "charges_of_unlike_sites_e": {"O1": -1.08, "O2": -1.33, "O3": -1.32}, "mean_basin_volumes_Å3": {"Na": 9.2, "Al": 3.6, "Np": 13.9, "O": 16.9}}, "structure": {"cell": {"a": 6.933, "b": 9.119, "c": 7.785, "beta": 115.43}, "sites": [["Na", "4e", 0, 0.3373, 0.25], ["Al", "4e", 0, 0.6871, 0.25], ["Np", "4a", 0, 0, 0], ["O", "4e", 0, 0.0837, 0.25], ["O", "8f", 0.1061, 0.2004, 0.6269], ["O", "8f", 0.1912, 0.4343, 0.9092]], "relaxed_in": "r²SCAN+U (U = 1 eV on Np)", "starting_structure": "a calculated one from the Alexandria database"}, "ground_state": {"method": "r²SCAN+U", "program": "our DFT code", "energy_above_hull_meV_per_atom": 82, "magnetic_order": "antiferromagnetic"}, "run_times": {"this_property": ["Our DFT code, r²SCAN+U single point with Bader charges (32 atoms, 90 k-points, spin-polarised): 64 s on 16 vCPUs (Intel Xeon)."]}}